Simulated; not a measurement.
{"formula": "Na2TlIrCl8", "space_group": "P2/m", "property": "orbital make-up of the electronic states", "method": {"name": "r²SCAN+rVV10, with Löwdin's projections of the states", "program": "our DFT code", "known_error": "In our tests on 61 crystals, our DFT code and VASP agreed within 0.05 eV on a centre and 1 point on a share nine times in ten, but another choice of orbitals often changes a share by 10 to 60% of itself, and typically moves a centre by 0.1 eV, or by 0.3 for an early metal's d and 0.7 for a metal's p."}, "notes": ["Our DFT code projects the states on free atoms' orbitals, made orthogonal by Löwdin's method, and our own script averages over energy, so counts and shares are approximate.", "A shell's centre is the mean energy of the middle 80% of its filled states, over all its element's atoms, and its marks are the means around their 10% and 90% points. Its count includes its share of the bonds, so a formally empty shell has one too.", "Energies are from the valence-band top, and states are counted down to −12 eV, or −17 for Tl 6s, Tl 6p and Cl 3p. A shell may have gaps between its marks, so its centre is a mean and needn't be a level. Weight in a distant band can pull a mark far out, and the centre too.", "The shares of the highest filled and the lowest empty state are means over any states that are degenerate with them. Those within 0.3 eV can differ, since a flatter band nearby can outweigh that state.", "The rest of the states lies in shells that aren't named, such as most elements' outer s, or in no orbital, as between the atoms. Most metals' empty p shells aren't projected on, so their neighbours' counts and shares take in part of that weight.", "These states are calculated without spin–orbit coupling, which would split Ir 5d and Tl 6p."], "caution": "The crystal's structure or ground state is in some doubt; see the notes after the results.", "structure": {"cell": {"a": 5.949, "b": 7.748, "c": 6.281, "beta": 92.81}, "sites": [["Na", "2i", 0, 0.2639, 0], ["Tl", "1g", 0.5, 0, 0.5], ["Ir", "1h", 0.5, 0.5, 0.5], ["Cl", "2m", 0.2427, 0, 0.165], ["Cl", "2n", 0.273, 0.5, 0.1828], ["Cl", "4o", 0.2775, 0.2812, 0.6376]], "relaxed_in": "r²SCAN+rVV10", "starting_structure": "a calculated one from the Alexandria database"}, "values": {"filled_shells": {"Tl 6s": {"electrons_per_atom": 1.1, "centre_eV": -6.61, "lower_mark_eV": -12.0, "upper_mark_eV": -2.9}, "Tl 6p": {"electrons_per_atom": 1.2, "centre_eV": null, "lower_mark_eV": null, "upper_mark_eV": -2.7}, "Ir 5d": {"electrons_per_atom": 7.3, "centre_eV": -2.55, "lower_mark_eV": -5.3, "upper_mark_eV": -0.2}, "Cl 3p": {"electrons_per_atom": 5.4, "centre_eV": -2.94, "lower_mark_eV": -5.2, "upper_mark_eV": -1.4}}, "shares_within_0.3_eV_of_the_valence_band_top_percent": {"Ir 5d": 55, "Cl 3p": 43, "the rest": 2}, "shares_within_0.3_eV_of_the_conduction_band_bottom_percent": {"Cl 3p": 47, "Tl 6s": 39, "Ir 5d": 7, "the rest": 6}, "shares_of_the_highest_filled_state_percent": {"Ir 5d": 53, "Cl 3p": 45, "the rest": 2}, "shares_of_the_lowest_empty_state_percent": {"Cl 3p": 48, "Tl 6s": 44, "Ir 5d": 1, "the rest": 7}}, "ground_state": {"method": "r²SCAN+rVV10", "program": "our DFT code", "energy_above_hull_meV_per_atom": 58, "magnetic_order": "none"}, "notes_on_the_results": {"notes": ["Part of Tl 6p lies far down, among the s bands, which pull its lower mark down to −15.8 eV, and can pull its centre too, which comes out at −8.12 eV, so neither is given as a value.", "The remaining notes are on the crystal's structure and ground state.", "In our tests on compounds of Rh, Ir, Pd, Pt or Au with oxygen or a halogen, so narrow a gap in r²SCAN+rVV10 was typically 45 to 65% narrower than HSE06's, which may itself be too wide."]}, "run_times": {"this_property": ["Our DFT code, r²SCAN+rVV10 single point with density of states (12 atoms, 100 k-points, 630-point k-mesh for the density of states): 50 s on 16 vCPUs (Intel Xeon)."]}}